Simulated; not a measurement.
{"what": "Modifying a surface, as before an etch: N replaced by 3 Cl, on bare AlN(10-10)", "coverage": "4 exchanges in the cell, which is 4.3 per nm², or 2/3 for each (1×1) cell of the unreconstructed face", "series": "The coverage changes, through 1, 2, 3 and 4 in the cell.", "method": "Plane-wave PAW DFT in our DFT code, with a smooth cutoff centred on 570 eV, a Γ-centred 2×2 mesh, a dipole correction, and Gaussian smearing of 0.02 eV, extrapolated to zero. Slabs and gases were relaxed in r²SCAN+rVV10. RPBE, rev-vdW-DF2 and HSE06 are single points on the r²SCAN+rVV10 structures and lattice, and of those only rev-vdW-DF2 has dispersion. The cell keeps the untreated lattice, so a modified layer can be strained. Energies have no zero-point, thermal or spin–orbit terms, and none is a barrier. Each slab's energy had a search for lower electronic states, spin-polarised ones included (a lighter one in HSE06). Each gas is the lowest of a few shapes, in each functional's own lowest spin, which needn't be the measured ground state.", "starting_surface": "Al₄₈N₄₈, over 92.6 Å². The slab was cut from the bulk crystal, with 4 bilayers and a bare, relaxed back. The lowest 2 are held.", "search": "Basin hopping with short anneals, on the learned potentials PET-MAD-XS and PET-MAD-S (1.6), which have no spin, tried 12,265 structures, with the added atoms on the surface, in its bonds and beneath it. From the lowest, 200 more were tried on another learned potential. The lowest structures on like materials, at a lower coverage (repeated at other sites) and with other added elements were also tried here, first on a learned potential. The surface's own atoms could move, but none was added or lost beyond the exchange, which fixes only the net composition. A structure didn't count if a molecule had come off, if two like added atoms had bonded, if one lay among the held atoms, or if it stood over 6 Å above the starting top. DFT calculated 18 of them and relaxed 3, with PET-MAD-S choosing the optimiser's steps. The lowest in this cell needn't be the real surface's form, nor one that it can reach.", "known_errors": "This surface's values haven't been checked against measurements. On elemental metals, r²SCAN+rVV10 overbound 14 measured adatoms by a mean 12% of their bonds (0.41 eV), and RPBE erred by 5%. Against nine measured enthalpies of reactions among main-group gases, the bare electronic energies were off by a mean 2% (0.16 eV) in r²SCAN+rVV10, 8% in RPBE, 5% in rev-vdW-DF2 and 2% in HSE06. Against four of tungsten's fluorides, which also lack spin–orbit coupling, r²SCAN+rVV10 overbound by a mean 7% (0.9 eV). Removal energies haven't been checked against measurements, and aren't etch rates. They can jump by several eV between coverages, with how well the hole heals. Of about 1,600 whose remaining atoms another calculation also reached, a fifth were over 10% lower with the rest in its lowest known form. RPBE's removal energies can be far below the others'. In one test each on Si, TiN and HfO₂, relaxing the slabs in RPBE at its own volume raised them by 1, 5 and 19% (up to 0.65 eV), which closed under a fifth of that difference. A second search, twice as hard and from another seed, ended over 0.05 eV a cell above or below the first in 3 of 78 plain overlayers, and in 33 of 76 rebuilt layers. Those 33 differed by a median 3% of the mean reaction energy (0.04 eV), and four by over 10%. On the same structures and one k-point, VASP differed from our DFT code by a mean 0.7% in both 173 reaction energies (0.01 eV) and 100 removal energies (0.03 eV). Lower structures can still have been missed. A rebuilt layer's shift of levels depends on the structure that its search ended in, which all the methods share. In 76 such layers a second search moved it by a mean 22% (0.24 eV) in r²SCAN+rVV10, and by up to 2 eV, with a change of sign. It moved 78 plain overlayers' shifts by a mean 4%, and seven of those by 0.05 to 0.5 eV.", "lowest_structure_in_r²SCAN+rVV10": "Back bonds broken in the cell, besides those of the atoms that were exchanged: 2. Added atoms that lie beneath a neighbour: 1. Atoms other than H, N, O, S and halogens that lie over 1.2 Å from the starting places that they best match: 2 Al (up to 5.7 Å; 2 lifted by over 1.5 Å, and at most 2.7). New bonds among the surface's own atoms: 3 Al–N.", "reaction_energies_eV (negative is downhill)": [{"reaction": "N(surface) + 3 HCl(g) → 3 Cl(surface) + NH₃(g)", "mean_from_the_starting_surface": {"r²SCAN+rVV10": -3.75, "RPBE": -2.54, "rev-vdW-DF2": -3.42, "HSE06": -3.2}, "methods_on_its_sign": "they agree", "mean_from_3_to_4_in_the_cell": {"r²SCAN+rVV10": -1.95, "RPBE": -1.02, "rev-vdW-DF2": -1.73, "HSE06": -1.52}}, {"reaction": "N(surface) + 3/2 Cl₂(g) → 3 Cl(surface) + 1/2 N₂(g)", "mean_from_the_starting_surface": {"r²SCAN+rVV10": -5.63, "RPBE": -4.46, "rev-vdW-DF2": -5.16, "HSE06": -5.03}, "methods_on_its_sign": "they agree"}], "taking_off_an_atom": {"about": "The energy to take one atom of the surface into the gas, alone or with ligands from within 5 Å. PET-MAD-S ranked up to 12 unlike atoms that have enough within that reach, mostly with only their own and the nearest others, and DFT relaxed what the easiest of those left behind. That had no further search, so each value is an upper bound on its reaction's energy in this cell. A lone atom was taken from a modified site. Bonds and moves are net changes, since a like atom can drop into the hole. Only these products were tried.", "from_this_surface": [{"leaves_as": "AlCl₃(g)", "its_unpaired_electrons_in_r²SCAN+rVV10": 0, "energy_eV": {"r²SCAN+rVV10": 1.71, "RPBE": -0.08, "rev-vdW-DF2": 1.48, "HSE06": 0.91}, "methods_on_the_sign": "they disagree, though the two with dispersion agree", "bonds_cut": {"Al–N": 1, "Al–Cl": 2}, "net_bonds_gained_by_the_rest": {"Al–Cl": 1}, "its_ligands": "It had 3 of its 3 ligands, but by the net change it left 1 of those behind, and took 1 from other atoms.", "atoms_tried": 8, "largest_move_of_the_rest_Å": 1.26}]}, "the_modified_layer": {"about": "All in r²SCAN+rVV10, as means over each group. For the surface's own atoms, two numbers are the values before and after the modification. Bonds are judged by distance. A back bond joins two of the starting surface's atoms, other than H and terminal groups, and counts as broken once it's 25% longer or another atom has gone into it. ICOHP (more negative for a stronger covalent bond, and not a bond energy) and the bond order ICOBI come from our DFT code's own, still provisional projection, and compare only between bonds of the same elements. Bader's charges are left out where their basins are in doubt. Löwdin's depend on the projection, and show only trends.", "added_atoms": [{"atoms": "6 Cl, bonded to 2 Al", "height_over_those_Å": 1.06, "Bader_charge_e": -0.87, "Löwdin_charge_e": -0.09, "Cl–Al": {"length_Å": 2.254, "range_Å": [2.19, 2.43], "ICOHP_eV": -5.05, "ICOBI": 0.55}}, {"atoms": "5 Cl, bonded to 1 Al", "height_over_those_Å": 1.68, "Bader_charge_e": -0.8, "Löwdin_charge_e": -0.27, "Cl–Al": {"length_Å": 2.11, "range_Å": [2.09, 2.15], "ICOHP_eV": -7.25, "ICOBI": 0.87}}, {"atoms": "1 Cl, bonded to 2 Al, with at least one of those over 0.6 Å above it", "height_over_those_Å": 0.62, "Bader_charge_e": -0.88, "Löwdin_charge_e": -0.09, "Cl–Al": {"length_Å": 2.241, "ICOHP_eV": -5.09, "ICOBI": 0.54}}], "lowest_and_highest_added_atom_over_the_starting_top_Å": [-0.63, 3.91], "mean_distance_to_the_nearest_like_added_atom_Å": {"Cl": 3.13}, "the_surface's_atoms": [{"atoms": "7 Al, bonded to 1 Cl of the added atoms", "rise_Å": -0.01, "Bader_charge_e": [2.48, 2.49], "change_of_Löwdin_charge_e": -0.08, "back_bonds_an_atom": {"before": 3.7, "kept": 3.0, "lost_in_the_exchange": 0.7}, "kept_back_bonds": {"to": "N", "length_Å": [1.868, 1.862], "ICOHP_eV": [-5.79, -5.8], "ICOBI": [0.644, 0.641]}}, {"atoms": "3 Al, bonded to 2 Cl of the added atoms", "rise_Å": 0.41, "Bader_charge_e": [2.43, 2.49], "change_of_Löwdin_charge_e": -0.18, "back_bonds_an_atom": {"before": 3.0, "kept": 2.0, "lost_in_the_exchange": 1.0, "new": {"N": 0.3}}, "kept_back_bonds": {"to": "N", "length_Å": [1.822, 1.878], "ICOHP_eV": [-6.17, -5.43], "ICOBI": [0.728, 0.609]}}, {"atoms": "2 lifted Al, bonded to 3 Cl of the added atoms", "rise_Å": 2.54, "Bader_charge_e": [2.47, 2.47], "change_of_Löwdin_charge_e": -0.22, "back_bonds_an_atom": {"before": 3.5, "kept": 0.0, "broken": 1.0, "lost_in_the_exchange": 2.5, "new": {"N": 1.0}}}], "broken_back_bonds_in_the_cell": 2}, "levels_eV": {"about": "The edges are the highest filled and lowest empty levels on the mesh, from the vacuum over the top face. The whole slab's are often states of its untreated back, so the upper half's take only levels with a third or more of their weight above about the starting slab's middle, and can jump by 1 eV or more as a level crosses that share. They are a thin slab's, which may be surface states, and aren't the bulk's ionisation energy or electron affinity.", "edges": {"r²SCAN+rVV10": {"before": {"whole_slab": [-5.83, -2.68], "upper_half": [-5.83, -2.68]}, "after": {"whole_slab": [-7.34, -4.55], "upper_half": [-7.34, -3.22]}}, "HSE06": {"before": {"whole_slab": [-6.3, -2.43], "upper_half": [-6.3, -2.43]}, "after": {"whole_slab": [-7.95, -4.44], "upper_half": [-7.95, -3.1]}}}, "rise_of_the_vacuum_level_over_the_held_atoms'_potential": {"r²SCAN+rVV10": 1.99, "RPBE": 1.96, "rev-vdW-DF2": 1.83, "HSE06": 2.13}}, "other_structures": {"others_that_r²SCAN+rVV10_relaxed_to_within_0.01_to_0.2_eV_a_cell": 2}, "structure": {"about": "Relaxed in r²SCAN+rVV10, in Cartesian Å, and without its 48 deepest atoms.", "cell": [[10.556, 0.0, 0.0], [-4.685, 8.773, 0.0], [0.0, 0.0, 28.0]], "added": ["Cl 7.09 3.15 14.77", "Cl 3.48 6.77 14.22", "Cl -4.11 8.48 14.20", "Cl 5.41 0.05 13.19", "Cl 4.24 3.65 13.16", "Cl 8.61 1.19 12.99", "Cl 1.19 2.82 12.99", "Cl 6.68 5.74 12.85", "Cl -0.84 4.64 11.46", "Cl 2.10 5.85 11.40", "Cl 1.71 0.12 11.24", "Cl -0.46 7.44 10.22"], "others": ["Al 4.79 7.87 13.01", "Al 6.46 3.54 12.82", "Al 5.29 0.42 11.14", "N 4.76 7.55 11.08", "Al 3.27 3.74 11.07", "N 7.04 3.13 11.05", "Al 0.37 2.82 11.00", "Al 8.04 1.55 10.91", "Al 5.68 5.94 10.80", "N 4.30 1.90 10.73", "Al 3.11 7.35 10.13", "N 6.92 0.27 10.13", "N -0.85 1.70 10.07", "N 4.59 4.62 10.06", "Al 8.04 4.46 10.02", "Al 5.75 8.73 10.01", "N 1.87 3.06 9.98", "Al 5.52 2.99 9.93", "N 7.19 6.01 9.88", "Al 2.81 1.47 9.84", "N 3.40 6.83 8.33", "N 8.49 3.86 8.28", "Al 4.29 5.13 8.25", "N 6.12 8.28 8.24", "Al 6.65 0.74 8.24", "Al 1.54 3.74 8.23", "Al -1.15 2.21 8.23", "Al 7.03 6.59 8.19", "N 5.79 2.42 8.19", "N 3.02 0.89 8.13", "N 0.67 5.32 8.13", "Al -0.78 8.01 8.08", "Al 1.74 6.55 7.37", "Al -0.94 5.12 7.37", "N 8.30 0.95 7.35", "N 3.23 3.87 7.34", "Al 4.48 8.05 7.34", "N 0.48 2.41 7.33", "N 0.89 8.27 7.33", "Al 6.85 3.70 7.32", "Al 4.12 2.22 7.31", "Al 1.34 0.75 7.31", "N -1.89 6.78 7.30", "N 5.91 5.34 7.30"]}, "second_code": {"method": "r²SCAN+rVV10 single points on the same structures, in our DFT code and in VASP (600 eV), in eV. Both use one k-point, so they compare the codes and aren't converged values.", "N(surface) + 3 HCl(g) → 3 Cl(surface) + NH₃(g)": {"our DFT code": -3.75, "VASP": -3.73}, "taking off AlCl₃(g)": {"our DFT code": 1.71, "VASP": 1.78}}, "run_times": ["r²SCAN+rVV10 relaxation of the starting surface in our DFT code, with other functionals' single points (96 atoms): 544 s on 16 vCPUs (Intel Xeon).", "r²SCAN+rVV10 relaxations of a gas in our DFT code, with other functionals' single points, 5 runs (2 to 4 atoms): 56 to 291 s each on 8 vCPUs (AMD EPYC).", "relaxations with the treatment undone, on the learned potential PET-MAD-S (1.6): 189 s on 16 vCPUs (Intel Xeon).", "HSE06 single points in our DFT code, from r²SCAN+rVV10's states (96 atoms): 525 s on 32 vCPUs (AMD EPYC 9755).", "basin hopping on the learned potentials PET-MAD-XS and PET-MAD-S (1.6), 2 runs (104 atoms): 2,166 to 3,126 s each on 16 vCPUs (AMD EPYC, Intel Xeon).", "relaxations with a learned potential, and not DFT, 4 runs (104 atoms): 1 to 34 s each on one shared H100.", "r²SCAN+rVV10 relaxations of a coverage's candidates in our DFT code, with other functionals' single points (104 atoms): 2,894 s on 16 vCPUs (Intel Xeon).", "r²SCAN+rVV10 relaxations of the surfaces that products leave behind, in our DFT code, with other functionals' single points (100 atoms): 1,173 s on 16 vCPUs (Intel Xeon).", "HSE06 single points in our DFT code, from r²SCAN+rVV10's states (104 atoms): 35 s on one H100.", "single point with r²SCAN+rVV10 in our DFT code, 3 runs (96 to 104 atoms): 73 to 112 s each on 16 vCPUs (Intel Xeon)."]}